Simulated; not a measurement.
{"formula": "HfF4", "space_group": "C2/c", "property": "dielectric response", "method": {"name": "r²SCAN perturbation theory, at 0 K", "program": "dft", "known_error": "In our tests against measurements, in r²SCAN, electronic permittivities under 5, in transition metals' compounds, were typically 10% off (4 crystals), and static ones under 20 were 4% off (85, mostly measured at room temperature)."}, "notes": ["The indices and the reflectance, at normal incidence, hold well below the gap and above the vibrations, and the polarisability is by Clausius and Mossotti's relation. A single permittivity is a mean over directions, and the single index and the reflectance follow from the mean electronic permittivity. The principal indices are listed lowest first, and the birefringence is their spread.", "Tensors have x along a and y in the plane of a and b, and a Born tensor is that of the atom at its site's listed position, with a row for each direction of the field. An element's sites are numbered in the structure's order.", "The listed frequencies are harmonic, at Γ and transverse, with each degenerate set given once. Stability away from Γ wasn't calculated.", "The values leave out spin–orbit coupling.", "The remaining notes are on the crystal's structure and ground state.", "A real form can lie above another if it is made at high pressure or temperature. DFT can also misrank two forms, as r²SCAN puts rutile above anatase, and hcp Co above bcc.", "The gap of a halide in r²SCAN is typically 25 to 35% too narrow, by our tests."], "structure": {"cell": {"a": 11.754, "b": 9.912, "c": 7.68, "beta": 126.14}, "sites": [["Hf", "4e", 0, 0.2142, 0.25], ["Hf", "8f", 0.2054, 0.4287, 0.8333], ["F", "4c", 0.25, 0.25, 0], ["F", "4e", 0, 0.6072, 0.25], ["F", "8f", 0.1094, 0.2921, 0.5751], ["F", "8f", 0.1171, 0.0536, 0.4555], ["F", "8f", 0.1183, 0.3796, 0.2826], ["F", "8f", 0.1233, 0.1535, 0.1504], ["F", "8f", 0.212, 0.4706, 0.1063]], "relaxed_in": "r²SCAN", "starting_structure": "a measured one from the Crystallography Open Database"}, "values": {"static_permittivity": 10.8, "electronic_permittivity": 2.61, "ionic_permittivity": 8.21, "refractive_index": 1.61, "principal_refractive_indices": [1.583, 1.625, 1.634], "birefringence": 0.051, "reflectance_below_the_gap": 0.055, "electronic_polarisability_Å3_per_formula_unit": 5.01, "static_permittivity_tensor": [[11.3, 0, 0.2], [0, 9.76, 0], [0.2, 0, 11.4]], "electronic_permittivity_tensor": [[2.62, 0, -0.08], [0, 2.64, 0], [-0.08, 0, 2.56]], "born_charges_e": [{"site": "Hf1", "mean": 5.25, "tensor": [[5.18, 0, -0.08], [0, 5.57, 0], [0.04, 0, 5.0]]}, {"site": "Hf2", "mean": 5.28, "tensor": [[5.38, -0.22, -0.39], [-0.22, 5.32, 0.19], [-0.46, 0.15, 5.13]]}, {"site": "F1", "mean": -1.39, "tensor": [[-0.67, -0.15, 0.13], [-0.19, -2.28, 0.96], [0.17, 0.98, -1.21]]}, {"site": "F2", "mean": -1.28, "tensor": [[-2.4, 0, -0.37], [0, -0.67, 0], [-0.41, 0, -0.78]]}, {"site": "F3", "mean": -1.3, "tensor": [[-0.69, 0.07, 0.07], [0.08, -1.19, -0.78], [0.11, -0.82, -2.01]]}, {"site": "F4", "mean": -1.34, "tensor": [[-0.98, 0.5, -0.48], [0.46, -1.61, 0.85], [-0.46, 0.88, -1.42]]}, {"site": "F5", "mean": -1.29, "tensor": [[-1.14, -0.83, -0.1], [-0.74, -2.02, -0.15], [-0.12, -0.21, -0.71]]}, {"site": "F6", "mean": -1.34, "tensor": [[-2.37, 0.64, 0.27], [0.73, -0.92, -0.1], [0.18, -0.06, -0.72]]}, {"site": "F7", "mean": -1.31, "tensor": [[-1.26, 0.36, 0.79], [0.32, -0.89, -0.43], [0.85, -0.52, -1.77]]}], "infrared_active_frequencies_cm-1": [93, 103, 108, 130, 135, 151, 165, 175, 180, 186, 195, 198, 209, 211, 216, 223, 230, 231, 241, 256, 268, 270, 275, 286, 313, 323, 339, 348, 355, 359, 363, 377, 397, 400, 414, 433, 453, 465, 468, 492, 502, 522, 611, 626, 679], "permittivity_that_each_adds": [0.07, 0.1, 0.0, 0.02, 0.01, 0.1, 0.22, 0.08, 1.87, 0.09, 1.38, 0.53, 0.16, 0.0, 0.24, 0.37, 0.59, 0.57, 0.34, 0.14, 0.03, 0.04, 0.02, 0.01, 0.01, 0.0, 0.0, 0.0, 0.0, 0.0, 0.0, 0.01, 0.02, 0.05, 0.03, 0.29, 0.0, 0.0, 0.01, 0.23, 0.35, 0.21, 0.01, 0.0, 0.01], "other_optical_frequencies_cm-1": [81, 92, 99, 113, 118, 127, 132, 143, 154, 165, 174, 182, 191, 200, 208, 223, 236, 260, 263, 278, 278, 292, 295, 300, 310, 337, 338, 356, 361, 377, 381, 390, 409, 412, 430, 439, 444, 478, 494, 513, 654, 654], "highest_polar_longitudinal_frequency_cm-1": 688}, "measured": ["Measured: size of the birefringence 0.04 (at 589 nm)."], "ground_state": {"method": "r²SCAN", "program": "dft", "energy_above_hull_meV_per_atom": 6, "magnetic_order": "none"}, "notes_on_the_results": {"notes": ["Of the 8.21 that the ions add to the mean permittivity, 1.87 comes from the vibration at 180 cm⁻¹ (kinetic energy 64% F and 36% Hf) and 1.38 from that at 195 cm⁻¹ (57% F and 43% Hf). The lowest vibration that adds 0.1 or more is at 151 cm⁻¹ (86% F and 14% Hf), and adds 0.10. The polar vibrations' mean frequency, weighted by what each adds and taken over inverse squares, is 208 cm⁻¹.", "The lowest optical vibration's kinetic energy is 61% Hf and 39% F, and the highest one's 100% F.", "The structure's symmetry forbids piezoelectricity.", "The remaining notes are on the crystal's structure and ground state.", "The crystal lies 6 meV per atom above another structure of this formula, one built by analogy with a form of ZrF₄, in space group P4_2/m."]}, "run_times": {"this_property": ["r²SCAN DFPT Γ-point phonons, permittivity and Born charges with their ground state (30 atoms, 3×3×3 k-mesh, further k-points of its own for the field's response): 77 s on 16 vCPUs (AMD EPYC)."]}}